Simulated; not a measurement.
{"molecule": "InCl2(NEtMe)", "what": "The cross section and rate for the ionisation of dichloro(ethylmethylamido)indium by electrons, with its polarisability, in the gas", "formula": "C3H8Cl2InN", "ligands": {"NEtMe": "ethylmethylamido"}, "about": "Each species is calculated as one molecule in vacuum, in its lowest form found. Molecules are chosen to fill series, and some have never been made.", "series": ["The ions of MCl2(NEtMe), in the gas", "The ions of In(NEtMe)X2, in the gas", "The ions of InCl2X, in the gas", "The ions of InCl₃₋ₙ(NEtMe)ₙ, in the gas"], "method": {"structure": "The lowest form found of the neutral, a singlet, from starts that the learned potential OrbMol-v2 proposed. It was relaxed in ωB97X-D3(BJ), in PySCF.", "cross_section": "The binary-encounter-Bethe (BEB) model of Kim and Rudd (Phys. Rev. A 50, 3954), a formula with no fitted constant, on the binding and kinetic energies of Hartree–Fock orbitals from PySCF 2.15.1. Those are in def2-TZVP. The level with the largest share (99%) of the orbital that ωB97X-D3(BJ)'s ion lacks is moved to ωB97M-V's vertical ionisation energy, as is any that lies above that, and the others keep Hartree–Fock's energies, which are often too deep. The rates depend strongly on those levels, so they're rougher than the peak. It's the total over all the ions that a collision gives, but leaves out excitation followed by autoionisation. Orbitals of like energies are listed together. Atoms beyond Ne have that basis uncontracted, and SBKJC core potentials, after Huo and Kim (Chem. Phys. Lett. 319, 576). Ionisation from those cores is left out.", "on_G₀W₀'s_levels": "The same sum, on ωB97X-D3(BJ)'s orbitals in that basis, with their binding energies from PySCF's G₀W₀ (density-fitted, by analytic continuation), and with no level moved. Each estimates a band of the photoelectron spectrum, without spin–orbit coupling, though beyond about 20 eV a real band often breaks up into satellites. Levels that DFT puts deeper than 40 eV only keep DFT's energies, and are marked so. A level's make-up is Löwdin's, in the free atoms' orbitals.", "dipole_and_polarisability": "ωB97M-V without its VV10 term, in PySCF, with all electrons in x2c-TZVPPall and diffuse functions. The polarisability is the electronic part alone, from the dipole in small static fields."}, "checks_against_measurements": ["On 13 measured peak cross sections of main-group molecules (etchants, CO2 and halides of Si, Ga, Ge and Sn), BEB on Hartree–Fock's levels is off by a mean of 1.54 Å² (20.6%), and it misses the limits that were set beforehand (20% in values, 50% in their differences, and 85% of those with the right sign). Its mean signed error is -9.8%, and its largest is 3.71 Å². Its differences between related molecules are 38% off, and 10 of the 11 that are clearly not zero have the right sign. On those 13, BEB on G₀W₀'s levels is off by 22.7%, and misses the limits too. On 7 more (alcohols, oxides of nitrogen and C2H2), which are too few to judge, the two are off by 12.5% and 20.6%, or 16.1% and 19.5% with a rough value for SiMe4.", "The rates, and the cross sections away from the peak, aren't checked.", "On 240 measured photoelectron bands up to 20 eV, of 50 small closed-shell molecules with no metal (matched in order), G₀W₀ is off by a mean of 0.24 eV (1.6%) and at most 1.0 eV, which passes the limit of 3% that was set beforehand. On 58 measured first bands of closed shells, many with heavy atoms, G₀W₀ is off by a mean of 0.15 eV (1.3%) and at most 0.5 eV, which passes the limit of 3% that was set beforehand. Radicals' aren't checked.", "On 16 measured polarisabilities (of hydrides, halides, three metallocenes and OsO4), ωB97M-V is off by a mean of 0.31 Å³ (3.6%), which passes the limit of 6% that was set beforehand, as do its trends. It had no case like this one, so this counts as unchecked."], "vertical_ionisation_energy_eV": {"ωB97M-V": 8.46, "PBE0-D3(BJ)": 8.31, "r²SCAN-D4": 8.23, "B2GP-PLYP-D3(BJ)": 8.5, "CCSD(T)": 8.59}, "Hartree–Fock_orbitals_[binding_eV,kinetic_eV,electrons]": [[9.8, 40.7, 2, "moved to the ionisation energy"], [12.0, 32.5, 2], [12.2, 24.7, 4], [12.7, 22.2, 2], [13.1, 27.9, 4], [13.8, 28.7, 2], [13.9, 37.3, 2], [14.7, 30.3, 2], [15.1, 24.1, 2], [15.8, 26.6, 2], [17.2, 31.2, 4], [17.7, 25.1, 2], [22.1, 38.4, 2], [24.4, 39.2, 2], [27.5, 55.0, 2], [28.1, 43.4, 2], [28.3, 61.0, 2], [29.2, 111.1, 2], [29.3, 122.6, 4], [30.2, 75.7, 4], [32.8, 50.5, 2], [98.7, 89.6, 6], [145.9, 59.7, 2], [306.2, 436.0, 6], [423.3, 601.9, 2]], "BEB_cross_section_Å²": {"10 eV": 0.263, "12 eV": 0.599, "15 eV": 2.44, "20 eV": 6.8, "30 eV": 13.0, "50 eV": 18.4, "70 eV": 19.6, "100 eV": 19.2, "200 eV": 15.4, "500 eV": 9.19, "1000 eV": 5.62}, "its_peak": {"eV": 76, "Å²": 19.7}, "BEB_rate_coefficient_for_Maxwellian_electrons_m³_per_s": {"kT = 2 eV": {"value": 4.7e-16, "with_the_methods'_highest_and_lowest_ionisation_energies": [4.4e-16, 5.1e-16]}, "kT = 3 eV": {"value": 3.7e-15, "with_the_methods'_highest_and_lowest_ionisation_energies": [3.6e-15, 3.9e-15]}, "kT = 5 eV": {"value": 2.4e-14, "with_the_methods'_highest_and_lowest_ionisation_energies": [2.4e-14, 2.5e-14]}, "kT = 10 eV": {"value": 1.3e-13, "with_the_methods'_highest_and_lowest_ionisation_energies": [1.3e-13, 1.3e-13]}}, "on_G₀W₀'s_levels": {"G₀W₀_levels_[binding_eV,kinetic_eV,electrons,make-up]": [[8.8, 41.7, 2, "68% N 2p"], [11.3, 27.6, 2, "90% Cl 3p"], [11.3, 31.1, 2, "78% Cl 3p"], [11.5, 24.0, 2, "99% Cl 3p"], [11.9, 22.4, 2, "89% Cl 3p"], [12.2, 30.8, 2, "49% Cl 3p"], [12.3, 27.3, 2, "82% Cl 3p"], [13.0, 37.8, 2, "65% C 2p"], [13.1, 29.3, 2, "51% C 2p, 44% H 1s"], [13.9, 31.2, 2, "52% C 2p, 35% H 1s"], [14.3, 24.7, 2, "49% Cl 3p"], [14.9, 27.1, 2, "58% C 2p, 33% H 1s"], [15.9, 32.1, 4, "45% C 2p, 22% N 2p"], [16.3, 25.3, 2, "58% C 2p, 25% H 1s"], [19.8, 39.7, 2, "28% H 1s, 26% C 2p"], [21.7, 40.7, 2, "39% C 2s, 32% H 1s"], [23.7, 67.3, 2, "39% In 4d, 31% Cl 3s"], [24.3, 77.6, 2, "55% In 4d, 38% Cl 3s"], [24.4, 46.7, 2, "34% C 2s"], [25.5, 116.1, 6, "94% In 4d"], [25.8, 62.0, 2, "48% In 4d, 44% Cl 3s"], [25.9, 57.9, 2, "47% Cl 3s, 44% In 4d"], [28.0, 50.4, 2, "42% N 2s, 25% C 2s"], [86.3, 89.8, 6, "100% In 4p", "DFT's"], [129.4, 60.4, 2, "99% In 4s", "DFT's"], [280.3, 435.5, 6, "99% C 1s", "DFT's"], [392.4, 601.4, 2, "100% N 1s", "DFT's"]], "BEB_cross_section_Å²": {"10 eV": 0.181, "12 eV": 0.687, "15 eV": 3.21, "20 eV": 8.16, "30 eV": 15.1, "50 eV": 20.8, "70 eV": 22.0, "100 eV": 21.4, "200 eV": 17.0, "500 eV": 10.1, "1000 eV": 6.14}, "its_peak": {"eV": 74, "Å²": 22.0}, "BEB_rate_coefficient_for_Maxwellian_electrons_m³_per_s": {"kT = 2 eV": 5.2e-16, "kT = 3 eV": 4.4e-15, "kT = 5 eV": 2.9e-14, "kT = 10 eV": 1.5e-13}, "agreement": "Its first level, at 8.81 eV, is 4% above ωB97M-V's vertical ionisation energy. Its peak is 12% above that on Hartree–Fock's levels, and its rate at kT = 3 eV is 19% above theirs."}, "in_ωB97M-V": {"dipole_moment_D": 3.43, "mean_polarisability_Å³": 16.4}, "atoms_in_ωB97X-D3(BJ)_Å": "In 0.000 0.000 0.000; Cl 1.292 0.336 1.889; Cl -2.154 0.771 0.203; C -1.112 -0.845 -2.890; C 0.349 -1.245 -2.779; N 0.933 -0.897 -1.497; C 2.330 -1.271 -1.361; H -1.241 0.244 -2.777; H -1.725 -1.342 -2.120; H -1.521 -1.128 -3.871; H 0.446 -2.337 -2.943; H 0.927 -0.760 -3.591; H 2.719 -0.985 -0.373; H 2.955 -0.774 -2.127; H 2.468 -2.363 -1.475", "run_times": ["ωB97X-D3(BJ) relaxations of a neutral species, with its vibrations, and its single points in four functionals and with spin–orbit coupling, and its ions at that structure, its Hartree–Fock orbitals and its dipole in small fields, in PySCF (15 atoms): 840 s on 8 vCPUs (AMD EPYC).", "ωB97X-D3(BJ) single points of a neutral and its cation, with the neutral's Hartree–Fock orbitals and G0W0 levels, in PySCF (15 atoms): 109 s on 8 vCPUs (AMD EPYC)."]}